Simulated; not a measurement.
{"formula": "ScAgSn", "space_group": "P-62m", "property": "optical response and colour of a metal", "method": {"name": "r²SCAN", "program": "dft", "known_error": "In our tests on 21 metals, its reflectance near 633 nm missed the measured one by 4 percentage points in the median, but by 19 to 28 in copper, TiN and AuAl₂, and in an earlier test by 38 in VN."}, "notes": ["The spectrum is that of independent particles, without local fields or spin–orbit coupling. The free electrons' damping isn't calculated, but taken as 0.1 eV. The transitions between bands are smeared by 0.1 eV, and their lifetimes, which would smooth peaks and dips, are left out.", "A reflectance is a flat surface's at normal incidence, and the colour is that of its mirror reflection in daylight. They and ε are means over polarisations. The film is free-standing and has that mean ε, and the sunlight is AM1.5G. The sphere is far smaller than the wavelength, and a value for a range is a mean over photon energy.", "r²SCAN puts the filled d bands of Ag too high, so any transitions from them begin too low, in a true metal by some tenths of an eV.", "The lowest plasmon is taken as the first energy at which ε₁ rises through zero with an ε₂ under 2, or under 5 if that zero is sharp. The strongest peak of energy loss can lie far higher. Over 8 eV ε₁ often grazes zero, so the plasmon can be many eV wide, and another zero could have counted. Its energy hasn't been tested against measurement.", "The remaining notes are on the crystal's structure and ground state.", "A real form can lie above another if it is made at high pressure or temperature. DFT can also misrank two forms, as r²SCAN puts rutile above anatase, and hcp Co above bcc."], "caution": "The crystal's structure or ground state is in some doubt; see the notes after the results.", "structure": {"cell": {"a": 7.154, "c": 4.326}, "sites": [["Sc", "3f", 0.4314, 0, 0], ["Ag", "3g", 0.7523, 0, 0.5], ["Sn", "1a", 0, 0, 0], ["Sn", "2d", "1/3", "2/3", 0.5]], "relaxed_in": "r²SCAN", "starting_structure": "a measured one from the Crystallography Open Database"}, "values": {"unscreened_plasma_energy_of_free_electrons_eV": 1.57, "least_unscreened_plasma_energy_over_polarisations_eV": 1.3, "polarisation_of_plasmon_and_onset": "along c", "lowest_plasmon_eV": 13.01, "interband_onset_eV": null, "reflectance_percent": {"450 nm": 52, "550 nm": 49, "633 nm": 53, "650 nm": 52}, "permittivity_at_633_nm": {"ε1": 6.0, "ε2": 23}, "interband_ε2": {"0.5 eV": 22, "0.75 eV": 22, "1 eV": 30, "1.25 eV": 27, "1.5 eV": 23, "2 eV": 23, "3 eV": 13, "5 eV": 9.2}, "colour_CIELAB": {"L*": 76, "a*": 2, "b*": -1, "C*": 2}, "sunlight_absorbed_by_an_opaque_piece_percent": 48, "daylight_through_a_10_nm_film_percent": 23, "width_of_hyperbolic_range_eV": 0.0, "absorption_of_a_small_sphere_in_water_um2_per_um3": {"400 to 700 nm": 13, "700 to 1350 nm": 4.2}, "mean_interband_ε2_from_800_to_2500_nm": 25}, "ground_state": {"method": "r²SCAN", "program": "dft", "energy_above_hull_meV_per_atom": 8, "magnetic_order": "none"}, "notes_on_the_results": {"notes": ["The free electrons' plasma energy is 1.57 eV (1.3 across c and 2.0 along c). The plasmon is given for light polarised along c, where the crystal conducts best. That polarisation's ε₁ first rises through zero at 0.29 eV, but with an ε₂ of 51 that is too damped to count as a plasmon. The lowest zero that is sharp, or has little loss, is the plasmon at 13.01 eV.", "Up to 8 eV, the mean ε₂ of the transitions between bands has a local peak of 31 at 1.1 eV. For light polarised along c, the ε₂ of the transitions between bands is already over 1 at 0.3 eV, the lowest energy that is looked at, so no onset is given. A clear window, in which it stays under 1 just above the plasmon, is looked for only where the plasmon lies under 5 eV.", "The absorption of a small sphere of it in water has no strong, clear peak between 0.5 and 5 eV, but rises to 57 μm² per μm³ by 5 eV. The sphere's plasmon needs ε₁ near −3.5 and a small ε₂.", "From 2.60 eV to 3.45 eV, ε₁ is negative for one polarisation and positive for another, and that is the widest of several such stretches. But to count as hyperbolic it has to be larger in size than ε₂ in both, and no such range is 0.05 eV wide. Within that stretch it comes nearest at 3.25 eV, where ε is −2.0 + 13i across c and 2.6 + 16i along c.", "The remaining notes are on the crystal's structure and ground state.", "The crystal's relaxation began in space group Ima2 with 18 atoms in the primitive cell, and ended within 0.03 Å of the higher symmetry of space group P-62m.", "The crystal lies 8 meV per atom above another structure of this formula, one built by analogy with a form of LuAgSn, in space group P6_3mc."]}, "run_times": {"this_property": ["r²SCAN single point with independent-particle optics (9 atoms, 360 k-points, 70 empty bands): 18 min on 4 vCPUs (AMD EPYC)."]}}